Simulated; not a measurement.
{"formula": "Ba2MgAu3Ga4", "space_group": "P-4m2", "property": "orbital make-up of the electronic states", "method": {"name": "r²SCAN, with Löwdin's projections of the states", "program": "our DFT code", "known_error": "In our tests on 61 crystals, our DFT code and VASP agreed within 0.05 eV on a centre and 1 point on a share nine times in ten, but another choice of orbitals often changes a share by 10 to 60% of itself, and typically moves a centre by 0.1 eV, or by 0.3 for an early metal's d and 0.7 for a metal's p."}, "notes": ["Our DFT code projects the states on free atoms' orbitals, made orthogonal by Löwdin's method, and our own script averages over energy, so counts and shares are approximate.", "A shell's centre is the mean energy of the middle 80% of its filled states, over all its element's atoms, and its marks are the means around their 10% and 90% points. Its count includes its share of the bonds, so a formally empty shell has one too.", "Energies are from the Fermi level, and states are counted down to −12 eV, or −17 for Ba 5p, Ga 4s and Ga 4p. A shell may have gaps between its marks, so its centre is a mean and needn't be a level. Weight in a distant band can pull a mark far out, and the centre too.", "Densities of states are of both spins, and are converged to about 5%, except beside narrow peaks and in dips. Those at the Fermi level are averaged over about 0.1 eV, so beside a steep edge they take in its tail.", "The rest of the states lies in shells that aren't named, such as most elements' outer s, or in no orbital, as between the atoms. Most metals' empty p shells aren't projected on, so their neighbours' counts and shares take in part of that weight.", "The empty d shell of Ba is projected on for the shares, and not for the counts.", "The d shell of Ba is wide enough to take in part of the neighbours' states, so its weight at the Fermi level can be too high.", "These states are calculated without spin–orbit coupling, which would split Au 5d and Ba 5p."], "structure": {"cell": {"a": 4.602, "c": 10.991}, "sites": [["Ba", "2g", 0, 0.5, 0.2568], ["Mg", "1a", 0, 0, 0], ["Au", "1b", 0.5, 0.5, 0], ["Au", "2g", 0, 0.5, 0.6213], ["Ga", "1c", 0.5, 0.5, 0.5], ["Ga", "1d", 0, 0, 0.5], ["Ga", "2g", 0, 0.5, 0.8642]], "relaxed_in": "r²SCAN", "starting_structure": "a calculated one from the Alexandria database"}, "values": {"filled_shells": {"Ba 5p": {"electrons_per_atom": 6.0, "centre_eV": -13.41, "lower_mark_eV": -13.6, "upper_mark_eV": -12.5}, "Au 5d": {"electrons_per_atom": 9.6, "centre_eV": -4.82, "lower_mark_eV": -5.8, "upper_mark_eV": -3.7}, "Ga 4s": {"electrons_per_atom": 1.5, "centre_eV": -5.98, "lower_mark_eV": -8.3, "upper_mark_eV": -1.8}, "Ga 4p": {"electrons_per_atom": 2.6, "centre_eV": -2.38, "lower_mark_eV": -6.8, "upper_mark_eV": -0.2}}, "states_at_the_fermi_level_per_eV_per_atom": 0.57, "mean_states_per_eV_per_atom_in_ranges_from_the_fermi_level": {"−1.5 to 0 eV": 0.48, "−0.3 to 0 eV": 0.64, "0 to 0.3 eV": 0.49, "0 to 1.5 eV": 0.39}, "shares_at_the_fermi_level_percent": {"Ga 4p": 57, "Ba 5d": 24, "Au 5d": 6, "Ga 4s": 4, "the rest": 9}, "states_at_the_fermi_level_per_eV_per_atom_of_its_element": {"Ba 5d": 0.69, "Au 5d": 0.12, "Ga 4s": 0.053, "Ga 4p": 0.81}}, "ground_state": {"method": "r²SCAN", "program": "our DFT code", "energy_above_hull_meV_per_atom": 80, "magnetic_order": "none"}, "notes_on_the_results": {"notes": ["Within 1.5 eV of the Fermi level the density of states, per eV and atom and averaged over about 0.1 eV, is highest (0.68) at −0.25 eV. It stays above half of that from −1.18 to +0.93 eV. Within 1.5 eV of the Fermi level it is lowest (0.25) at the upper end of that range."]}, "run_times": {"this_property": ["Our DFT code, r²SCAN single point with density of states, 2 runs (10 atoms, 256 k-points, 1,176-point k-mesh for the density of states): 35 to 38 s each on 16 vCPUs (AMD EPYC).", "Of these, the runs added for the analysis of the shells (methods run: r²SCAN) used 9.3 vCPU-minutes.", "Of these, the runs added for the analysis of the Fermi level (methods run: r²SCAN) used 10 vCPU-minutes.", "A calculation may also rest on runs that weren't added for it."]}}